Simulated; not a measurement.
{"formula": "Sr2Pd3AuAs4", "space_group": "P-4m2", "property": "electric field gradients and quadrupole couplings", "method": {"name": "r²SCAN", "program": "dft", "known_error": "In our tests on 74 crystals, 83 quadrupole couplings of various elements lay typically 10% from the measured ones, and within 25% four times in five, though small ones can be far off."}, "notes": ["The gradients are for atoms at rest. Vzz is the tensor's principal value of largest size. A coupling is the size of eQVzz/h, for the isotope's tabulated quadrupole moment Q (Stone, IAEA, INDC(NDS)-0833, 2021). A site's number counts its element's sites in the structure's order. The gradients are calculated with harder PAW data than usual, which can change the gradients at elements other than Au by about a tenth.", "Spin–orbit coupling is left out, which can move the gradients at and beside Au. In our tests it moved some heavy elements' by next to nothing, and Bi's in Bi₂Se₃ by over half."], "caution": "Some of these results are doubtful; see the notes after them.", "values": {"sites": {"Sr": {"Vzz_1e21_V_per_m2": -0.32, "asymmetry": 0.18, "isotope": "87Sr", "quadrupole_coupling_size_MHz": 2.37, "highest_NQR_line_MHz": 0.394}, "Pd1": {"Vzz_1e21_V_per_m2": null}, "Pd2": {"Vzz_1e21_V_per_m2": null}, "As1": {"Vzz_1e21_V_per_m2": -11.2, "asymmetry": 0.0, "isotope": "75As", "quadrupole_coupling_size_MHz": 84.3, "highest_NQR_line_MHz": 42.1}, "As2": {"Vzz_1e21_V_per_m2": -11.6, "asymmetry": 0.0, "isotope": "75As", "quadrupole_coupling_size_MHz": 87.0, "highest_NQR_line_MHz": 43.5}, "As3": {"Vzz_1e21_V_per_m2": -4.07, "asymmetry": 0.72, "isotope": "75As", "quadrupole_coupling_size_MHz": 30.6, "highest_NQR_line_MHz": 16.6}}}, "structure": {"cell": {"a": 4.478, "c": 10.186}, "sites": [["Sr", "2g", 0, 0.5, 0.2521], ["Pd", "1a", 0, 0, 0], ["Pd", "2g", 0, 0.5, 0.6164], ["Au", "1b", 0.5, 0.5, 0], ["As", "1c", 0.5, 0.5, 0.5], ["As", "1d", 0, 0, 0.5], ["As", "2g", 0, 0.5, 0.8609]], "relaxed_in": "r²SCAN", "starting_structure": "a calculated one from the Alexandria database"}, "ground_state": {"method": "r²SCAN", "program": "dft", "energy_above_hull_meV_per_atom": 45, "magnetic_order": "none"}, "notes_on_the_results": {"notes": ["In 10²¹ V/m², Vzz comes out as +0.75 (asymmetry 0.00) at Pd1 and −2.19 (asymmetry 0.44) at Pd2. That isn't given as a value, since it's what is left of large parts that cancel, on which our codes have disagreed.", "At Au, a coarser mesh of k-points changes the gradient by 21%.", "By Löwdin's projections, Au's d orbitals hold 9.63 electrons, and dxy + dx²−y² − (dxz + dyz)/2 − dz² is +0.02, with z along the axis of Vzz. These counts move charge from anions to cations, so they compare only between sites with like neighbours, and to about 0.03 electron. A positive imbalance makes Vzz more positive, but uneven p orbitals, which aren't counted, often outweigh it.", "At Sr, As1, As2 and As3, a coarser mesh of k-points may change the gradient by up to a quarter, or by 0.04 × 10²¹ V/m² where it is small."]}, "run_times": {"this_property": ["r²SCAN single point with electric field gradients, 2 runs (10 atoms, 800 eV cutoff): 45 s (968 k-points) and 56 s (1,960 k-points) on 16 vCPUs (AMD EPYC).", "r²SCAN single point (10 atoms, 432 k-points): 48 s on 4 vCPUs (AMD EPYC).", "Together these used 30 vCPU-minutes."]}}